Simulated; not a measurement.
{"formula": "Sc5SeS4", "space_group": "R-3m", "property": "plasma frequency and Fermi velocity", "method": {"name": "r²SCAN", "program": "The DFT code and BoltzTraP2 26.3.1", "known_error": "In our tests on 28 metals, its plasma frequencies missed the measured ones by 13% in the median and were mostly too high, most of all in the magnets Fe and FeSn, at 1.7 and 2.6 times the measured."}, "notes": ["BoltzTraP2 interpolated the bands from 2236 irreducible k-points. The sums over the Fermi surface are at 300 K, without spin–orbit coupling. The plasma frequency is Drude's, unscreened. All electrons are taken to have one mean free path λ, which isn't calculated. Correlations that make electrons heavier are left out."], "values": {"plasma_frequency_eV": 4.82, "rms_fermi_velocity_1e5_m_per_s": 5.31, "resistivity_times_mean_free_path_1e-16_ohm_m2": 12.0, "lowest_plasma_frequency_eV": 3.98, "highest_plasma_frequency_eV": 5.19, "resistivity_times_mean_free_path_along_best_axis_1e-16_ohm_m2": 10.7, "resistivity_times_mean_free_path_along_worst_axis_1e-16_ohm_m2": 16.0}, "structure": {"cell": {"a": 3.717, "c": 45.606}, "sites": [["Sc", "3a", 0, 0, 0], ["Sc", "6c", 0, 0, 0.2045], ["Sc", "6c", 0, 0, 0.3995], ["Se", "3b", 0, 0, 0.5], ["S", "6c", 0, 0, 0.098], ["S", "6c", 0, 0, 0.3006]], "relaxed_in": "r²SCAN", "starting_structure": "a calculated one from the Alexandria database"}, "ground_state": {"method": "r²SCAN", "program": "dft", "energy_above_hull_meV_per_atom": 33, "magnetic_order": "none"}, "notes_on_the_results": {"notes": ["The plasma frequency is 5.19 eV in the ab plane and 3.98 along c, with a root mean square of 4.82.", "The resistivity times λ is 10.7 × 10⁻¹⁶ Ω m² in the ab plane and 16.0 along c, with a harmonic mean of 12.0."]}, "run_times": {"this_property": ["r²SCAN single point with band energies (10 atoms, 242 k-points, bands at 44 k-points): 14 s on 4 vCPUs (Intel Xeon).", "r²SCAN single point with band energies, 9 runs (10 atoms, 242 k-points): from 6 s (bands at 132 k-points) to 31 s (bands at 1,118 k-points) on 16 vCPUs (AMD EPYC), summing to 2.4 min.", "BoltzTraP2, band interpolation and Boltzmann transport, 5 runs (10 atoms, 11 bands): from 5 s (132 irreducible k-points) to 37 s (2,236 irreducible k-points) on 4 vCPUs (AMD EPYC), summing to 64 s.", "Together these used 44 vCPU-minutes."]}}